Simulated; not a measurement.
{"formula": "ZnInGaO4", "crystal": "ordered InGaZnO4", "space_group": "R3m", "property": "how much a point defect lowers the lattice thermal conductivity", "of": {"defect": "Ti on In's site", "site": "3a (0, 0, 0.2153)", "charge": 1, "unpaired_electrons": 0, "guest's_distance_from_that_site_in_r²SCAN_Å": 0.08, "masses_amu": {"Ti": 47.9, "In": 114.8}, "1e20_per_cm3_as_percent_of_the_atoms": 0.12}, "series": ["Defects on In's site in ordered InGaZnO4, at a charge of +1, as scatterers of heat", "Ti on In's site in ordered InGaZnO4, at each charge, as a scatterer of heat", "Ti on In's site in different crystals, at a charge of +1, as a scatterer of heat"], "method": {"programs": "VASP 6.6.1 for the forces, phono3py 4.13 for three-phonon scattering and the Boltzmann equation, FourPhonon 1.3 for four-phonon scattering, and our own scripts for the sum over the three lowest branches, isotope scattering (by Tamura's formula), relaxations, force constants and T-matrix", "steps": ["The defect's spin and starting structure were taken from a separate search of ours in VASP, among several structures. By that search's energies in r²SCAN, set against HSE06's band edges, this is its stable charge for Fermi levels from 0 to 2.82 eV above the valence-band top, in a gap of 3.03 eV.", "It was relaxed in r²SCAN in supercells of 63 and 175 sites, and from r²SCAN's structure in HSE06 and in PBEsol in 63, each at that method's own lattice constants, in a uniform background charge. Its distances and stretching constants are given for the large supercell in r²SCAN, and for the small one in the other two.", "In each of those, force constants were calculated for the guest and its first neighbours, and for any far-moved or spin-bearing atoms and their neighbours, by moves of ±0.02 Å, with symmetry used for equivalent atoms. In r²SCAN's small supercell that was done for the nearest 14 atoms, out to about the second neighbours, and every method takes the outer ones' part from there. HSE06 and PBEsol take the change from the small supercell to the large one from r²SCAN. Further out, to about 9 Å, the change in the force constants comes from the defect's strain and the pure crystal's third-order constants.", "Each phonon's rate of scattering is the T-matrix's, which holds to all orders for one defect in an endless crystal (after Mingo and others, 2010). It's averaged over the defect's orientations, multiplied by the concentration, and added to the phonon's other rates. A rate that is given for a frequency is a weighted mean over the phonons within about 12% of it, each scaled to it as the fourth power (or within about 20% and as the square, for the pure crystal's). So near a sharp resonance it can be far from the rate at that very frequency. Mass and bonds interfere, so their separate parts don't add up to the whole. A resonance here is a frequency at which one scattering channel's phase shift rises through an odd multiple of π/2, where that channel scatters as strongly as it can. It may be sharp or very broad, and is counted only if the shift goes on by at least 0.1π before it falls back. The shifts are found with the crystal's spectrum smoothed over about 0.2% of its highest frequency, so a resonance that needs a sharper feature of that spectrum, such as a flat band's edge, isn't counted. In 200 tests on coarser grids of frequencies and wavevectors, 96% gave the same result within 3%. In the others the lowest resonance moved by up to 60%, or was found on only one grid.", "The pure crystal was relaxed in each method, at 0 K and with no thermal expansion. HSE06's was relaxed in r²SCAN with the hybrid's change in the forces and stress added, as found in a supercell of 63 atoms.", "Its harmonic force constants come from moving each atom by ±0.02 Å, in r²SCAN in a supercell of 224 atoms. HSE06's and PBEsol's are those, plus the method's own difference from r²SCAN in 63 atoms. Each supercell has one k-point, away from Γ, and a cutoff of 420 eV. The dipoles' long-range part has VASP's Born charges in PBEsol, and the electronic permittivity in r²SCAN from our DFT code. It's multiplied by 1.07 in HSE06 and 0.89 in PBEsol, as fitted to their distant force constants.", "Its third- and fourth-order constants were fitted to the forces in small, randomly shaken supercells, in r²SCAN and in PBEsol. HSE06 has no fit of its own. It takes r²SCAN's, with the third order multiplied by 0.97, the ratio of the two methods' cubic forces in one shaken supercell.", "The conductivity is the lattice's alone, with three-phonon, four-phonon and natural isotope scattering, and is a mean over directions unless one is named. Relaxation times were summed over a mesh of 4,761 wavevectors, except in the three lowest branches, which our own script summed over 6,000 distinct ones that crowd towards Γ. There the three- and four-phonon rates are interpolated, with the three-phonon ones near Γ calculated on meshes two and four times as fine. For longer waves than were calculated, both are taken to fall as the square of the frequency. What the full solution of the Boltzmann equation adds to the relaxation times' result was taken from a mesh of 729 wavevectors, and the tunnelling between branches was added."], "known_error": "This method missed our pass mark against measurements at 300 K. For 11 impurities that give few free carriers, r²SCAN's added thermal resistivity is typically off by a factor of 1.6, either way, where the mark was 1.5. The worst three are off by 2.5 to 3, and the conductivity itself typically by 22%. Of 21 pairs of their samples that differ clearly, 15 are in the right order. A twelfth impurity gave no result. No oxide is in that check. It's much worse for dopants that give free carriers. For five in Si, 3C-SiC and GaN, the measured added resistivity is typically four times r²SCAN's, and can be far more, probably because the carriers' own scattering is left out. So these values aren't those of a crystal with that many free carriers. The change in the force constants is cut off beyond the nearest atoms, in every method alike. Against r²SCAN's own forces for a frozen sound wave, on ten dopants, that put the bonds' part of the scattering off by about 10% in the middle of the acoustic band, and by a typical factor of 1.5 (2.7 at worst) at the lowest frequencies tested, either way. Against published calculations of 12 defects, r²SCAN's added resistivity is within 40% for nine. For three shallow dopants it's about two to four times smaller than theirs, which we haven't explained."}, "results": {"r²SCAN": {"mean_conductivity_at_300_K_without_free_carriers_W_per_m_K": {"pure": 24.6, "1e17 per cm³": 24.6, "1e18 per cm³": 24.6, "1e19 per cm³": 24.3, "1e20 per cm³": 22.1, "1e21 per cm³": 15.5}, "defects_per_cm3_that_lower_it_by": {"a tenth": 9.6e+19, "half": "over 1e21"}, "with_1e20_defects_per_cm3": {"fall_at_300_K_percent": 10, "added_thermal_resistivity_at_300_K_m_K_per_kW": 4.7, "conductivity_at_300_K_with_part_of_the_scattering_W_per_m_K": {"the change of mass alone": 23.5, "the change of the bonds alone": 22.5}, "other_conductivities_W_per_m_K": {"across c, at 300 K": {"pure": 27.8, "with_defects": 24.7}, "along c, at 300 K": {"pure": 18.2, "with_defects": 16.9}, "at 200 K": {"pure": 43.5, "with_defects": 36.9}, "at 400 K": {"pure": 17.2, "with_defects": 15.9}, "at 600 K": {"pure": 10.6, "with_defects": 10.1}, "with boundaries that limit free paths to 20 nm, at 300 K": {"pure": 5.76, "with_defects": 5.26}, "with boundaries that limit free paths to 100 nm, at 300 K": {"pure": 10.4, "with_defects": 9.1}, "with boundaries that limit free paths to 1000 nm, at 300 K": {"pure": 17.0, "with_defects": 14.8}}, "below_which_half_of_the_heat_is_carried_by_relaxation_times_at_300_K": {"frequency_THz": {"pure": 1.7}, "free_path_nm": {"pure": 180}}, "mean_scattering_rates_of_phonons_at_300_K_per_ns": {"0.5 THz": {"by_the_defects": 0.01, "by_their_mass_alone": 0.0053, "by_their_bonds_alone": 0.005, "in_the_pure_crystal": 1.8}, "1 THz": {"by_the_defects": 0.16, "by_their_mass_alone": 0.081, "by_their_bonds_alone": 0.082, "in_the_pure_crystal": 8.0}, "1.5 THz": {"by_the_defects": 0.86, "by_their_mass_alone": 0.41, "by_their_bonds_alone": 0.58, "in_the_pure_crystal": 21}, "2 THz": {"by_the_defects": 2.6, "by_their_mass_alone": 0.9, "by_their_bonds_alone": 3.1, "in_the_pure_crystal": 37}, "3 THz": {"by_the_defects": 47, "by_their_mass_alone": 12, "by_their_bonds_alone": 44, "in_the_pure_crystal": 130}, "4 THz": {"by_the_defects": 43, "by_their_mass_alone": 16, "by_their_bonds_alone": 52, "in_the_pure_crystal": 170}}}, "lowest_resonance": {"frequency_THz": 2.6}, "the_guest's_neighbours": [{"to": "3 O", "stretching_constant_eV_per_Å2": 4.8}, {"to": "3 O", "distance_Å": 2.07, "stretching_constant_eV_per_Å2": 0.8}], "In's_neighbours_in_the_pure_crystal": [{"to": "6 O", "distance_Å": 2.19, "stretching_constant_eV_per_Å2": 4.3}], "principal_stiffnesses_against_moving_that_atom_alone_eV_per_Å2": {"Ti": [11.3, 18.2, 18.2], "In in the pure crystal": [10.3, 19.5, 19.5]}}, "HSE06": {"mean_conductivity_at_300_K_without_free_carriers_W_per_m_K": {"pure": 25.5, "1e17 per cm³": 25.5, "1e18 per cm³": 25.4, "1e19 per cm³": 25.1, "1e20 per cm³": 22.6, "1e21 per cm³": 15.7}, "defects_per_cm3_that_lower_it_by": {"a tenth": 8.3e+19, "half": "over 1e21"}, "with_1e20_defects_per_cm3": {"fall_at_300_K_percent": 11, "added_thermal_resistivity_at_300_K_m_K_per_kW": 5.0, "conductivity_at_300_K_with_part_of_the_scattering_W_per_m_K": {"the change of mass alone": 24.3, "the change of the bonds alone": 22.7}, "other_conductivities_W_per_m_K": {"across c, at 300 K": {"pure": 28.7, "with_defects": 25.1}, "along c, at 300 K": {"pure": 19.1, "with_defects": 17.6}, "at 200 K": {"pure": 44.8, "with_defects": 37.3}, "at 400 K": {"pure": 17.8, "with_defects": 16.2}, "at 600 K": {"pure": 11.0, "with_defects": 10.4}, "with boundaries that limit free paths to 20 nm, at 300 K": {"pure": 5.88, "with_defects": 5.32}, "with boundaries that limit free paths to 100 nm, at 300 K": {"pure": 10.7, "with_defects": 9.21}, "with boundaries that limit free paths to 1000 nm, at 300 K": {"pure": 17.4, "with_defects": 14.9}}, "below_which_half_of_the_heat_is_carried_by_relaxation_times_at_300_K": {"frequency_THz": {"pure": 1.7}, "free_path_nm": {"pure": 180}}, "mean_scattering_rates_of_phonons_at_300_K_per_ns": {"0.5 THz": {"by_the_defects": 0.0096, "by_their_mass_alone": 0.005, "by_their_bonds_alone": 0.0047, "in_the_pure_crystal": 1.7}, "1 THz": {"by_the_defects": 0.15, "by_their_mass_alone": 0.077, "by_their_bonds_alone": 0.08, "in_the_pure_crystal": 8.2}, "1.5 THz": {"by_the_defects": 0.84, "by_their_mass_alone": 0.4, "by_their_bonds_alone": 0.62, "in_the_pure_crystal": 20}, "2 THz": {"by_the_defects": 2.9, "by_their_mass_alone": 0.92, "by_their_bonds_alone": 4.6, "in_the_pure_crystal": 35}, "3 THz": {"by_the_defects": 56, "by_their_mass_alone": 11, "by_their_bonds_alone": 56, "in_the_pure_crystal": 120}, "4 THz": {"by_the_defects": 49, "by_their_mass_alone": 16, "by_their_bonds_alone": 51, "in_the_pure_crystal": 170}}}, "lowest_resonance": {"frequency_THz": 2.6}, "the_guest's_neighbours": [{"to": "3 O"}, {"to": "2 O", "distance_Å": 2.06, "stretching_constant_eV_per_Å2": 0.4}, {"to": "1 O", "stretching_constant_eV_per_Å2": -0.1}], "In's_neighbours_in_the_pure_crystal": [{"to": "6 O", "distance_Å": 2.19, "stretching_constant_eV_per_Å2": 4.1}], "principal_stiffnesses_against_moving_that_atom_alone_eV_per_Å2": {"Ti": [11.5, 18.1, 18.1], "In in the pure crystal": [10.3, 19.5, 19.5]}}, "PBEsol": {"mean_conductivity_at_300_K_without_free_carriers_W_per_m_K": {"pure": 23.3, "1e17 per cm³": 23.3, "1e18 per cm³": 23.3, "1e19 per cm³": 23.0, "1e20 per cm³": 20.8, "1e21 per cm³": 14.4}, "defects_per_cm3_that_lower_it_by": {"a tenth": 8.9e+19, "half": "over 1e21"}, "with_1e20_defects_per_cm3": {"fall_at_300_K_percent": 11, "added_thermal_resistivity_at_300_K_m_K_per_kW": 5.2, "conductivity_at_300_K_with_part_of_the_scattering_W_per_m_K": {"the change of mass alone": 22.2, "the change of the bonds alone": 20.9}, "other_conductivities_W_per_m_K": {"across c, at 300 K": {"pure": 26.2, "with_defects": 23.1}, "along c, at 300 K": {"pure": 17.5, "with_defects": 16.2}, "at 200 K": {"pure": 41.0, "with_defects": 34.4}, "at 400 K": {"pure": 16.3, "with_defects": 15.0}, "at 600 K": {"pure": 10.2, "with_defects": 9.63}, "with boundaries that limit free paths to 20 nm, at 300 K": {"pure": 5.48, "with_defects": 4.98}, "with boundaries that limit free paths to 100 nm, at 300 K": {"pure": 9.81, "with_defects": 8.54}, "with boundaries that limit free paths to 1000 nm, at 300 K": {"pure": 16.0, "with_defects": 13.8}}, "below_which_half_of_the_heat_is_carried_by_relaxation_times_at_300_K": {"frequency_THz": {"pure": 1.6}, "free_path_nm": {"pure": 190}}, "mean_scattering_rates_of_phonons_at_300_K_per_ns": {"0.5 THz": {"by_the_defects": 0.012, "by_their_mass_alone": 0.0058, "by_their_bonds_alone": 0.0067, "in_the_pure_crystal": 1.9}, "1 THz": {"by_the_defects": 0.19, "by_their_mass_alone": 0.088, "by_their_bonds_alone": 0.11, "in_the_pure_crystal": 8.4}, "1.5 THz": {"by_the_defects": 1.0, "by_their_mass_alone": 0.44, "by_their_bonds_alone": 0.82, "in_the_pure_crystal": 22}, "2 THz": {"by_the_defects": 3.5, "by_their_mass_alone": 0.99, "by_their_bonds_alone": 6.6, "in_the_pure_crystal": 40}, "3 THz": {"by_the_defects": 33, "by_their_mass_alone": 11, "by_their_bonds_alone": 45, "in_the_pure_crystal": 120}, "4 THz": {"by_the_defects": 48, "by_their_mass_alone": 19, "by_their_bonds_alone": 47, "in_the_pure_crystal": 190}}}, "lowest_resonance": {"frequency_THz": 2.4}, "the_guest's_neighbours": [{"to": "3 O"}, {"to": "2 O", "distance_Å": 2.07, "stretching_constant_eV_per_Å2": 0.5}, {"to": "1 O", "stretching_constant_eV_per_Å2": 0.0}], "In's_neighbours_in_the_pure_crystal": [{"to": "6 O", "distance_Å": 2.19, "stretching_constant_eV_per_Å2": 4.1}], "principal_stiffnesses_against_moving_that_atom_alone_eV_per_Å2": {"Ti": [10.4, 16.9, 17.0], "In in the pure crystal": [9.7, 18.4, 18.4]}}}, "structure": {"host": {"cell_in_Å": {"r²SCAN": {"a": 3.317, "c": 25.809}, "HSE06": {"a": 3.313, "c": 25.837}, "PBEsol": {"a": 3.317, "c": 25.791}}, "sites_in_r²SCAN": [["Zn", "3a", 0.0, 0.0, -0.0004], ["In", "3a", 0.0, 0.0, 0.2153], ["Ga", "3a", 0.0, 0.0, 0.4313], ["O", "3a", 0.0, 0.0, 0.0973], ["O", "3a", 0.0, 0.0, 0.3548], ["O", "3a", 0.0, 0.0, 0.507], ["O", "3a", 0.0, 0.0, 0.9232]], "starting_structure": "a calculated one from the Materials Project"}, "the_guest's_place_in_r²SCAN_as_fractions_of_the_cell": [0.0, 0.0, 0.219], "nearby_atoms_in_r²SCAN_in_Å_from_the_guest_with_x_along_a_and_y_in_the_plane_of_a_and_b": [["Ti", 0.0, 0.0, 0.0], ["O", -1.48, 0.86, 0.95], ["O", 0.0, -1.71, 0.95], ["O", 1.48, 0.86, 0.95], ["O", -1.51, -0.87, -1.13], ["O", 0.0, 1.74, -1.13], ["O", 1.51, -0.87, -1.13], ["O", 0.0, 0.0, -3.23], ["In", 1.66, -2.85, -0.11], ["In", 1.64, 2.86, -0.11], ["In", -1.64, 2.86, -0.11], ["In", 3.3, -0.01, -0.11], ["In", -3.3, -0.01, -0.11], ["In", -1.66, -2.85, -0.11]]}, "notes": {"on all the methods": ["These values are for this defect alone, spread at random, with no clusters or precipitates. The higher concentrations may be far more than the crystal can dissolve.", "A charged defect comes with free carriers or with other defects that balance its charge, and their own scattering is left out, as is any heat that carriers conduct. For a shallow dopant, the free carriers can scatter more than the dopant does.", "The charge's pull on the ions is included only within the supercell. In 16 tests in r²SCAN, carrying it on to 11 Å by Coulomb's law typically raised the added resistivity by about 10% (from −4 to +21%), so it's probably a little low here, unless other charges screen that pull. The rates at the lowest frequencies typically rose by half, and at most nearly threefold, while some others fell. In 56 more tests it moved the lowest resonance by over 10% in about a tenth, and at most by a factor of two.", "In r²SCAN the defect has less symmetry in the small supercell than in the large one. So where HSE06 and PBEsol split neighbours or stiffnesses that are alike in r²SCAN, that's probably their small supercell's doing.", "Spin–orbit coupling is left out.", "In r²SCAN, the added resistivity at 1e20 per cm³ changes by 0.14% without the finest mesh of wavevectors, by relaxation times, and by 14% if the second neighbours' own force constants come from the strain alone.", "The real material's atoms are disordered, which scatters phonons strongly. This ordered model conducts much better, so a defect lowers its conductivity by a larger share.", "The pure crystal's own force constants and scattering rates were calculated once beforehand, in 1,491 core-hours, which the runs below leave out.", "VASP prints its BRMIX warning once in a charged cell's first, rough run, since that starts from neutral atoms' density. That one is harmless."]}, "run_times": ["r²SCAN relaxation in VASP (63 atoms): 875 s on 16 vCPUs (AMD EPYC).", "r²SCAN force constants in VASP, 2 runs (63 atoms): 2,298 to 2,886 s each on 16 vCPUs (AMD EPYC, Intel Xeon).", "the change in the force constants, and the supercell's stability, 4 runs: 1 to 2 s each on 4 vCPUs (AMD EPYC, Intel Xeon).", "r²SCAN relaxation in VASP, 2 runs (175 atoms): 1,325 to 3,201 s each on 32 vCPUs (AMD EPYC).", "r²SCAN force constants in VASP, 3 runs (175 atoms): 2,606 to 3,941 s each on 32 vCPUs (AMD EPYC, Intel Xeon).", "the T-matrix, and the Boltzmann equation in phono3py, 3 runs: 281 to 339 s each on 16 vCPUs (AMD EPYC).", "the scattering's phase shifts, for any resonances, 3 runs: 61 to 91 s each on 16 vCPUs (AMD EPYC, Intel Xeon).", "HSE06 relaxation in VASP (63 atoms): 862 s on 16 vCPUs (AMD EPYC).", "HSE06 force constants in VASP, 5 runs (63 atoms): 1,541 to 2,521 s each on 16 vCPUs (AMD EPYC, Intel Xeon).", "PBEsol relaxation in VASP (63 atoms): 269 s on 16 vCPUs (AMD EPYC).", "PBEsol force constants in VASP (63 atoms): 1,788 s on 16 vCPUs (AMD EPYC)."]}